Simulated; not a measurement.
{"formula": "Rb2Cu3AcF12", "space_group": "R-3m", "property": "relaxed structure and formation energy", "method": {"name": "r²SCAN", "program": "dft", "known_error": "On oxides and halides in our tests, it missed measured formation enthalpies by 0.07 eV per atom and volumes by 1% on average."}, "notes": ["A learned potential took the relaxation's first steps, and DFT finished it. No distortion of lower symmetry was looked for, except any that an order of spins or orbitals brings, so the crystal may be unstable against one.", "The values with spin–orbit coupling rest on a further run, with no atom moved and the spins started along c. All the others leave it out.", "The hull is built from a list of measured and predicted phases of these elements, in the same method. Most of those were relaxed by a learned potential and then loosely by DFT, which in a few left the potential's cell as it was.", "In our tests the cohesive energies of 22 transition metals missed by 0.4 eV per atom on average, and a compound carries its elements' errors in proportion.", "A label such as F1 counts that element's sites, in the structure's order.", "The formation energy is relative to bcc Rb, fcc Cu, fcc Ac and F₂ molecules.", "Our list of phases has no other structure of this formula, so none was compared.", "Actinium has no stable isotope, so this crystal is radioactive.", "Without a U, r²SCAN can turn an insulating oxide or halide with moments into a metal.", "r²SCAN can give a metal moments that are too large, or that the real one lacks, and can choose the wrong order."], "caution": "Some of these results are doubtful; see the notes after them.", "values": {"formation_energy_eV_per_atom": -2.71, "energy_above_hull_meV_per_atom": 25, "cohesive_energy_eV_per_atom": 4.22, "band_gap_eV": 0.0, "states_at_fermi_level_per_eV_per_atom": 0.04, "unenhanced_sommerfeld_coefficient_mJ_per_K2_per_mol_of_atoms": 0.1, "density_g_per_cm3": 5.0, "volume_Å3_per_atom": 15.08, "magnetic_order": "ferromagnetic", "kind_of_order_is_decided_in_this_method": false, "net_moment_μB_per_formula_unit": 4.0, "formation_energy_with_spin_orbit_eV_per_atom": -2.709, "band_gap_with_spin_orbit_eV": 0.0, "states_at_fermi_level_with_spin_orbit_per_eV_per_atom": 0.04, "dimensions_of_bonding": 3, "is_polar": false, "nearest_neighbours_Å": {"Cu–F": 1.87, "Ac–F": 2.56, "Rb–F": 2.7}, "neighbours": {"Rb": "9 F (3 at 2.70, 3 at 3.09 and 3 at 3.50 Å) and 1 Rb at 3.46 Å [6 more F at 3.81 Å]", "Cu": "6 F (2 at 1.87 and 4 at 2.00 Å) [CuF₆ octahedron, angles 84 to 96°]", "Ac": "12 F (6 at 2.56 and 6 at 2.83 Å) [distorted AcF₁₂ icosahedron]", "F1": "2 Cu at 2.00 Å (143° apart), 1 Ac at 2.83 Å and 2 Rb at 3.09 and 3.50 Å", "F2": "1 Cu at 1.87 Å, 1 Ac at 2.56 Å and 1 Rb at 2.70 Å"}, "shortest_distances_of_other_pairs_Å": {"Cu–Ac": 3.49, "Cu–Cu": 3.8}, "lowest_mixture_of_other_formulas": [{"formula": "RbCu2F6", "space_group": "Fd-3m", "share_of_atoms": 0.5, "formation_energy_eV_per_atom": -2.114, "structure_is_from": "Alexandria"}, {"formula": "RbCuF3", "space_group": "I4/mcm", "share_of_atoms": 0.278, "formation_energy_eV_per_atom": -2.38, "structure_is_from": "the Materials Project"}, {"formula": "AcF3", "space_group": "P6_3cm", "share_of_atoms": 0.222, "formation_energy_eV_per_atom": -4.577, "structure_is_by_analogy": true}], "energy_above_that_mixture_meV_per_atom": 25}, "structure": {"cell": {"a": 7.595, "c": 16.296}, "sites": [["Rb", "6c", 0, 0, 0.3939], ["Cu", "9d", 0.5, 0, 0.5], ["Ac", "3a", 0, 0, 0], ["F", "18h", 0.1219, 0.8781, 0.1428], ["F", "18h", 0.1496, 0.8504, 0.7191]], "relaxed_in": "r²SCAN", "before_relaxation": {"source": "a calculated one from the Alexandria database", "space_group": "R-3m", "cell": {"a": 7.699, "c": 16.564}, "sites": [["Rb", "6c", 0, 0, 0.3915], ["Cu", "9d", 0.5, 0, 0.5], ["Ac", "3a", 0, 0, 0], ["F", "18h", 0.1222, 0.8778, 0.1432], ["F", "18h", 0.152, 0.848, 0.7181]]}}, "notes_on_the_results": {"notes": ["The states at the Fermi level are averaged over about 0.1 eV. Its bands overlap so little that this average may be what gives it most of them, so they and the Sommerfeld coefficient are only rough.", "Through its 6 F, Cu shares faces with 2 Ac, and corners with 4 Cu (Cu–F–Cu 143°). Through its 12 F, Ac shares faces with 6 Cu. That count leaves out Rb.", "The magnetic order is undecided, since the lowest states are too close to rank with confidence.", "Any gap is under 0.05 eV, as the valence and conduction bands touch or nearly do. They are at most 0.01 eV apart.", "With spin–orbit coupling any gap is at most 0.03 eV."]}, "run_times": {"relaxation_and_ground_state": ["The learned potential PET-MAD, first guess at the structure, which DFT may not use (18 atoms): 13 s on 4 vCPUs (Intel Xeon).", "r²SCAN single point, 3 runs (18 atoms): from 13 s (98 k-points, light settings) to 30 s (98 k-points, spin-polarised, light settings) on 4 vCPUs (AMD EPYC), summing to 71 s.", "r²SCAN single point, 16 runs (spin-polarised): from 11 s (18 atoms, 128 k-points, light settings) to 6.7 min (72 atoms, 64 k-points, light settings) on 16 vCPUs, summing to 26 min.", "r²SCAN relaxation, 3 runs (spin-polarised): from 84 s (18 atoms, 4×4×4 k-mesh, 8 steps) to 21 min (72 atoms, 24 k-points, 10 steps) on 16 vCPUs (Intel Xeon), summing to 28 min.", "r²SCAN single point with band energies, 5 runs (18 atoms, 400 k-points, spin-polarised): from 44 s (bands at 37 k-points) to 57 s (bands at 23 k-points) on 16 vCPUs (Intel Xeon), summing to 4.1 min.", "r²SCAN single point with density of states (18 atoms, 80 k-points, 640-point k-mesh for the density of states, spin-polarised): 32 s on 16 vCPUs (Intel Xeon).", "r²SCAN+SOC single point with density of states (18 atoms, 80 k-points, 640-point k-mesh for the density of states): 4.4 min on 16 vCPUs (Intel Xeon).", "r²SCAN+SOC single point with band energies (18 atoms, 80 k-points, bands at 13 k-points): 49 s on 16 vCPUs (AMD EPYC).", "Together these used 17 vCPU-hours."]}}